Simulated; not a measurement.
{"formula": "CaCrNpO6", "space_group": "C2/c", "property": "refractive index and optical absorption", "method": {"name": "r²SCAN by independent particles, moved to HSE06's gap, without excitons, local fields, phonons or spin–orbit coupling", "program": "dft", "known_error": "We have no test on magnets, and in our tests on 54 other crystals with direct gaps over 1.2 eV, it missed the refractive index measured below the gap by 3% on average."}, "notes": ["Spin–orbit coupling, which is left out, splits a partly filled f shell, and may change the gap and this spectrum markedly.", "HSE06 can hold up moments and open a false gap in a compound that is really a metal, as many with one d electron or a mixed valence are.", "The onsets share the error of HSE06's gap. We have no test on such magnets, and in our tests on four magnetic dioxides of actinides HSE06 missed the measured gap by 0.3 eV on average.", "Coordinates of k are in the reciprocal axes of the conventional cell.", "The remaining notes are on the crystal's structure and ground state.", "A partly filled 5f shell has several states in r²SCAN, and a calculation can end in one that is up to 0.1 eV per atom above the lowest, with another gap and another ranking of the magnetic orders. An order of the 5f electrons can distort a crystal far more here than it really does: in our tests it strained a cubic one by 3.5%.", "The ground state's moments on neptunium are the spins alone, without the orbital moments that spin–orbit coupling brings. The real moments on neptunium, and their order, may be quite different, or they may vanish.", "r²SCAN puts the filled 5f levels of neptunium too high and the empty ones too low, so the real gap may be much wider than r²SCAN's, as it was by 1.5 to 2 eV in our tests of three dioxides.", "r²SCAN can choose the wrong magnetic order, or give one to a crystal that really has none."], "caution": "Some of these results are doubtful; see the notes after them.", "structure": {"cell": {"a": 5.389, "b": 8.965, "c": 9.903, "beta": 91.3}, "sites": [["Ca", "4a", 0, 0, 0], ["Cr", "4e", 0, 0.3218, 0.25], ["Np", "4e", 0, 0.6663, 0.25], ["O", "8f", 0.1392, 0.4931, 0.3554], ["O", "8f", 0.1573, 0.1908, 0.3602], ["O", "8f", 0.1924, 0.1782, 0.8555]], "relaxed_in": "r²SCAN", "starting_structure": "a calculated one from the Alexandria database"}, "values": {"refractive_index_at_long_wavelengths": 2.18, "electronic_permittivity": 4.77, "refractive_index_at_589_nm": 2.3, "refractive_index_at_589_nm_by_polarisation": {"at 19° from c": 2.02, "at 21° from a": 2.41, "along b": 2.43}, "birefringence_at_long_wavelengths": 0.339, "birefringence_at_589_nm": 0.406, "abbe_number": null, "onset_of_direct_absorption_at_1_per_μm_eV": 2.6, "onset_above_band_gap_eV": 0.24, "onset_of_direct_absorption_at_10_per_μm_eV": 3.67, "direct_absorption_at_589_nm_per_μm": 0, "efficiency_of_an_ideal_solar_cell_0.5_μm_thick_by_direct_absorption_percent": 8.0}, "ground_state": {"method": "r²SCAN", "program": "dft", "energy_above_hull_meV_per_atom": 81, "magnetic_order": "ferromagnetic", "kind_of_order_is_decided_in_this_method": false}, "notes_on_the_results": {"notes": ["Every transition is moved up by 1.80 eV, which makes the least direct gap 2.55 eV, as in HSE06. The band gap in HSE06 is 2.36 eV, and without phonons nothing is absorbed between the two.", "The transition across r²SCAN's least direct gap, at a point near k = (0.23, 1, −0.41), is forbidden or nearly so: its Kane energy 2|p|²/m is under 0.01 eV. No transition at that point up to 3.0 eV higher has a mean Kane energy of 1 eV.", "Some polarisation reaches 1 per μm at 2.58 eV, and at 2.67 eV all of them do, a spread of 0.09 eV. The first polarisation lies at 32° from a and the last at 31° from c, 90° apart.", "Up to 10 eV, the mean ε₂, smoothed by 0.1 eV, has 5 peaks, of which the lowest in energy and the most prominent are 0.92 at 2.9 eV, 3.6 at 4.3 eV, 5.2 at 7.2 eV and 5.0 at 8.0 eV.", "The mean index rises by 0.1668 from 656 to 486 nm, for an Abbe number of 7.8, which doesn't count, since the crystal absorbs at or near those wavelengths.", "Sunlight (AM1.5G) offers 8.0 mA/cm² above the band gap of 2.36 eV, of which a film 500 nm thick on a mirror, with no reflection at its front, absorbs 4.3 by direct transitions. With only the radiative loss of a perfect absorber with that gap, a film's efficiency would be 8.0%. That is as uncertain as the absorption near the edge.", "The shift exceeds the gap that it corrects, so the strength of the absorption near the edge is uncertain. Where that absorption is strong, the index is uncertain too, even at long wavelengths. In a magnet one shift for all transitions is crude, and those within an ion's own shell, which colour many such crystals, are missing. With Np, spin–orbit coupling could lower the edge by anything from almost nothing to about 1.2 eV, and no value from this spectrum is corrected for that. If p, d or f levels of Np form a band edge, spin–orbit coupling mixes them, which can brighten a weak or forbidden transition, though not one that parity forbids, and can shrink the spread between polarisations. r²SCAN misplaces the f levels of Np, so the transitions from or to them are unreliable.", "The remaining notes are on the crystal's structure and ground state.", "The crystal's relaxation began in space group P-31c with 18 atoms in the primitive cell, and didn't keep that symmetry.", "The magnetic order is undecided, since the lowest states are too close to rank with confidence.", "The gap depends on the order: in r²SCAN and on the same k-points, another state, with opposed spins and no net moment, has a gap that is 0.13 eV wider."]}, "run_times": {"this_property": ["HSE06 single point with band energies, 2 runs (18 atoms, 32 k-points, bands at 5 k-points, spin-polarised): 5.1 to 6.6 min each on 16 vCPUs (Intel Xeon).", "PBEsol+U single point, 2 runs (18 atoms, 12 k-points, spin-polarised): 20 to 28 s each on 4 vCPUs (Intel Xeon).", "PBEsol+U search for the lowest filling of the orbitals (18 atoms, 12 k-points, spin-polarised, light settings): 91 s on 4 vCPUs (Intel Xeon).", "r²SCAN single point with independent-particle optics, 2 runs (18 atoms, 180 k-points, spin-polarised): 72 s (1 k-point for the optics, 68 empty bands) and 16 min (97 empty bands, k·p interpolation between the k-points) on 16 vCPUs (Intel Xeon).", "Together these used 7.8 vCPU-hours."]}}